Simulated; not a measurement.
{"formula": "C12H11NO2S", "space_group": "P-1", "property": "band gap under pressure", "method": {"name": "r²SCAN+rVV10, from cells of slightly less and more volume with the shape and atoms relaxed, at 0 K", "program": "dft", "known_error": "In our tests of r²SCAN on nine mostly stiff crystals without moments, the gap's dE/d ln V was on average 1.0 eV from the measured one and its dE/dP 7 meV per GPa, though a soft crystal's error per GPa can be many times that."}, "notes": ["Its molecules, chains or layers are only weakly bound to one another, so the modulus, and any slope per GPa, is rough.", "The remaining notes are on the crystal's structure and ground state.", "In a crystal of molecules, the gap in r²SCAN+rVV10 was typically 35 to 45% narrower than by G₀W₀ in our tests."], "values": {"gap_slope_with_pressure_meV_per_GPa": -245, "gap_slope_with_log_volume_eV": 2.15, "least_direct_gap_slope_with_log_volume_eV": 2.04, "hydrostatic_bulk_modulus_GPa": 8.7}, "structure": {"cell": {"a": 7.693, "b": 7.828, "c": 9.915, "alpha": 99.85, "beta": 96.85, "gamma": 106.06}, "sites": [["C", "2i", 0.0427, 0.3868, 0.3069], ["C", "2i", 0.0613, 0.6718, 0.8045], ["C", "2i", 0.169, 0.4495, 0.4327], ["C", "2i", 0.1864, 0.3282, 0.5192], ["C", "2i", 0.227, 0.0937, 0.6977], ["C", "2i", 0.2668, 0.5945, 1.0171], ["C", "2i", 0.2688, 0.7599, 0.3929], ["C", "2i", 0.2832, 0.6313, 0.4744], ["C", "2i", 0.3408, 0.2083, 0.1492], ["C", "2i", 0.3155, 0.3845, 0.6404], ["C", "2i", 0.4137, 0.6889, 0.5978], ["C", "2i", 0.4322, 0.5668, 0.6796], ["H", "2i", 0.0981, 0.1891, 0.4885], ["H", "2i", 0.0842, 0.089, 0.7017], ["H", "2i", 0.1501, 0.4928, 0.0373], ["H", "2i", 0.2567, 0.2055, 0.052], ["H", "2i", 0.253, 0.1553, 0.2206], ["H", "2i", 0.238, 0.022, 0.5959], ["H", "2i", 0.2772, 0.0316, 0.778], ["H", "2i", 0.3366, 0.5348, 0.9416], ["H", "2i", 0.3623, 0.6606, 0.1141], ["H", "2i", 0.4329, 0.1262, 0.1296], ["H", "2i", 0.4986, 0.1713, 0.3738], ["O", "2i", 0.3431, 0.2778, 0.7283], ["O", "2i", 0.4449, 0.3945, 0.2024], ["N", "2i", 0.2594, 0.8705, 0.3303], ["S", "2i", 0.1937, 0.7746, 0.9581]], "relaxed_in": "r²SCAN+rVV10", "starting_structure": "a measured one from the Crystallography Open Database"}, "ground_state": {"method": "r²SCAN+rVV10", "program": "dft", "energy_above_hull_meV_per_atom": 324, "band_gap_eV": 2.49, "magnetic_order": "none"}, "notes_on_the_results": {"notes": ["With 2% less and more volume (steps of 0.02 in ln V), and the shape and atoms relaxed, the pressure changes by +0.18 and −0.17 GPa, which is a bulk modulus of 8.7 GPa. Each 1% of volume changes a by 0.38%, b by 0.73% and c by 0.21%, and the angles too.", "The r²SCAN+rVV10 gap changes by −43 meV when squeezed and by +43 meV when stretched, so dE/d ln V is 2.15 eV and dE/dP is −245.4 meV per GPa.", "The least direct gap changes by −42 meV when squeezed and by +40 meV when stretched, so its dE/d ln V is 2.04 eV and its dE/dP is −233.1 meV per GPa.", "The remaining notes are on the crystal's structure and ground state.", "Its volume ends 7% smaller than in the measured structure from which it began. The calculation leaves out thermal and zero-point expansion."]}, "run_times": {"this_property": ["r²SCAN+rVV10 relaxation in a fixed cell, 11 runs (54 atoms, 80 k-points): from 37 s (6 steps) to 3.3 min (10 steps) on 16 vCPUs, summing to 19 min.", "r²SCAN+rVV10 single point with band energies, 3 runs (54 atoms, 18 k-points): from 21 s (bands at 52 k-points) to 31 s (bands at 55 k-points) on 16 vCPUs (Intel Xeon), summing to 79 s.", "Together these used 5.3 vCPU-hours."]}}